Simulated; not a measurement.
{"formula": "Yb2TeO6", "space_group": "P321", "property": "band gap and magnetic moments under pressure", "method": {"name": "r²SCAN, from cells of slightly less and more volume with the shape and atoms relaxed, at 0 K", "program": "dft", "known_error": "In our tests of r²SCAN on nine mostly stiff crystals without moments, the gap's dE/d ln V was on average 1.0 eV from the measured one and its dE/dP 7 meV per GPa, though a soft crystal's error per GPa can be many times that, and those tests say nothing of a magnet's slopes."}, "notes": ["The remaining notes are on the crystal's structure and ground state.", "A real form can lie above another if it is made at high pressure or temperature. DFT can also misrank two forms, as r²SCAN puts rutile above anatase, and hcp Co above bcc.", "r²SCAN binds trivalent Yb too weakly, by about 0.6 eV for each Yb atom beyond its usual error, and divalent YbCl₂ by 0.4, in our tests against measurement. It also puts Yb's filled 4f levels too high, which narrows the gap of a compound of divalent Yb or closes it.", "The ground state's band edges weren't searched for again with spin–orbit coupling, so its gap with that may be too wide. The ground state's two gaps alone don't show whether spin–orbit coupling has inverted the bands.", "Beside the open 4f shell of trivalent Ce, Eu or Yb, the gap in r²SCAN usually opens at the 4f levels, and was 4 to 8 times too narrow in our tests on five oxides.", "With spin–orbit coupling a gap in r²SCAN is usually too narrow, unless the bands are inverted, so it needn't be nearer the real one than the gap without.", "r²SCAN can choose the wrong magnetic order, or give one to a crystal that really has none."], "caution": "Some of these results are doubtful; see the notes after them.", "values": {"gap_slope_with_pressure_meV_per_GPa": 8.7, "gap_slope_with_log_volume_eV": -1.24, "least_direct_gap_slope_with_log_volume_eV": -1.22, "log_moment_slope_with_log_volume": 0.02, "hydrostatic_bulk_modulus_GPa": 143}, "structure": {"cell": {"a": 9.014, "c": 5.074}, "sites": [["Yb", "3e", 0.3765, 0, 0], ["Yb", "3f", 0.7141, 0, 0.5], ["Te", "1a", 0, 0, 0], ["Te", "2d", "1/3", "2/3", 0.499], ["O", "6g", 0.0799, 0.2013, 0.2135], ["O", "6g", 0.1316, 0.589, 0.2845], ["O", "6g", 0.2233, 0.463, 0.7149]], "relaxed_in": "r²SCAN", "starting_structure": "a calculated one from the Materials Project"}, "ground_state": {"method": "r²SCAN", "program": "dft", "energy_above_hull_meV_per_atom": 6, "band_gap_eV": 0.66, "band_gap_with_spin_orbit_eV": 0.45, "magnetic_order": "ferromagnetic", "kind_of_order_is_decided_in_this_method": false}, "notes_on_the_results": {"notes": ["With 2% less and more volume (steps of 0.02 in ln V), and the shape and atoms relaxed, in the same magnetic order, the pressure changes by +2.95 and −2.76 GPa, which is a bulk modulus of 143 GPa. Each 1% of volume changes a by 0.34% and c by 0.32%.", "The r²SCAN gap changes by +23 meV when squeezed and by −26 meV when stretched, so dE/d ln V is −1.24 eV and dE/dP is 8.7 meV per GPa.", "The least direct gap changes by +23 meV when squeezed and by −26 meV when stretched, so its dE/d ln V is −1.22 eV and its dE/dP is 8.5 meV per GPa.", "The integral of the spin density's size, which is 0.23 μB per atom, changes by −0.03% when squeezed and by +0.05% when stretched, so d ln m/d ln V is 0.02. The net moment doesn't change.", "Its elastic constants didn't settle whether the structure is mechanically stable, and these results are for it with its symmetry kept.", "Spin–orbit coupling may invert the bands, and these values, which leave it out, could then be far off.", "The remaining notes are on the crystal's structure and ground state.", "The crystal lies 6 meV per atom above another structure of this formula, one built by analogy with a form of Tm₂TeO₆, in space group P2_12_12_1.", "The magnetic order is undecided, since the lowest states are too close to rank with confidence."]}, "run_times": {"this_property": ["r²SCAN relaxation in a fixed cell, 5 runs (27 atoms, 128 k-points, spin-polarised): from 5.1 min (1 step) to 15 min (6 steps) on 16 vCPUs (AMD EPYC), summing to 48 min.", "r²SCAN relaxation in a fixed cell, with its SCF unconverged (27 atoms, 128 k-points, spin-polarised): 4.8 min on 16 vCPUs (AMD EPYC).", "r²SCAN single point with band energies, 3 runs (27 atoms, 128 k-points, bands at 14 k-points, spin-polarised): 32 to 49 s each on 16 vCPUs (AMD EPYC), summing to 2.0 min.", "Together these used 15 vCPU-hours."]}}